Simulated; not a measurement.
{"formula": "La4O4Se2S", "space_group": "Amm2", "property": "elastic stiffness", "method": {"name": "r²SCAN, from the stresses under strains of about 1% with the atoms relaxed, at 0 K", "program": "dft", "known_error": "In our tests of r²SCAN on semiconductors and insulators without moments, the bulk modulus was typically 6% from the measured one (167 crystals), and the shear modulus 4%, mostly too high (57)."}, "notes": ["The constants are the independent ones, in Voigt's notation, with x along a and y in the plane of a and b.", "The first three moduli are a polycrystal's, as Hill's means of Reuss's and Voigt's bounds, and they give the sound speeds and the Debye temperature. The hydrostatic bulk modulus is a single crystal's, in the limit of zero pressure. The minimum conductivity is Cahill's estimate of what vibrations alone would carry in the same solid fully disordered, at high temperature, and isn't the crystal's.", "An elastically stable crystal can still have unstable vibrations.", "The remaining notes are on the crystal's structure and ground state.", "The gap in r²SCAN is typically 20 to 30% too narrow, by our tests."], "values": {"bulk_modulus_GPa": 82.7, "shear_modulus_GPa": 36.1, "young_modulus_GPa": 94.5, "poisson_ratio": 0.31, "elastically_stable": true, "elastic_constants_GPa": {"C11": 142, "C12": 48.2, "C13": 49.6, "C22": 174, "C23": 60.0, "C33": 120, "C44": 45.1, "C55": 15.0, "C66": 46.9}, "density_g_per_cm3": 5.9, "hydrostatic_bulk_modulus_GPa": 81.8, "bulk_modulus_bounds_GPa": [81.8, 83.5], "shear_modulus_bounds_GPa": [32.2, 40.0], "universal_anisotropy_index": 1.2, "bulk_over_shear_modulus": 2.29, "young_moduli_along_x_y_z_GPa": [118, 139, 91.2], "linear_compressibilities_along_x_y_z_per_TPa": [4.29, 2.78, 5.15], "longitudinal_sound_speed_km_per_s": 4.71, "transverse_sound_speed_km_per_s": 2.47, "mean_sound_speed_km_per_s": 2.77, "debye_temperature_K": 300, "minimum_lattice_thermal_conductivity_W_per_m_K": 0.71}, "structure": {"cell": {"a": 8.497, "b": 4.082, "c": 13.141}, "sites": [["La", "2a", 0, 0, 0], ["La", "2b", 0.5, 0, 0.0249], ["La", "4c", 0.2326, 0, 0.6913], ["O", "2a", 0, 0, 0.5889], ["O", "2b", 0.5, 0, 0.6232], ["O", "4c", 0.2415, 0, 0.0948], ["Se", "4c", 0.3543, 0, 0.3633], ["S", "2a", 0, 0, 0.3149]], "relaxed_in": "r²SCAN", "starting_structure": "a calculated one, made by putting other elements into a structure from the Materials Project or the Crystallography Open Database and relaxing it with the learned potential PET-OMat"}, "ground_state": {"method": "r²SCAN", "program": "dft", "energy_above_hull_meV_per_atom": 2, "magnetic_order": "none"}, "run_times": {"this_property": ["r²SCAN relaxation in a fixed cell for the elastic constants, 7 runs (11 atoms, 96 k-points): from 18 s (4 steps) to 36 s (6 steps) on 16 vCPUs (AMD EPYC), summing to 3.2 min."]}}